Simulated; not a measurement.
{"formula": "NaLiGe4O9", "space_group": "Pca2_1", "property": "effective masses", "method": {"name": "r²SCAN without spin–orbit coupling or phonons, as the bare bands' conductivity masses, averaged over each edge's carriers at 300 K", "program": "The DFT code and BoltzTraP2 26.3.1", "known_error": "In our tests against HSE06 with spin–orbit coupling, r²SCAN's mean masses were 8% off for the electrons of 12 semiconductors and 13% off for the holes of nine, which were mostly too light."}, "notes": ["A carrier's mass is the harmonic mean over directions.", "The distance to the next band is the least at one k-point, among the states within 0.1 eV of the edge.", "The remaining notes are on the crystal's structure and ground state.", "The gap in r²SCAN is typically 20 to 30% too narrow, by our tests."], "values": {"electron_mass_mₑ": 0.41, "electron_masses_by_direction_mₑ": {"along c": 0.39, "along a": 0.42, "along b": 0.43}, "electron_density_of_states_mass_mₑ": 0.41, "effective_density_of_conduction_states_at_300_K_per_cm3": 6.5e+18, "conduction_bottom_at": "Γ", "distance_to_the_next_conduction_band_eV": 0.6, "hole_mass_mₑ": 2.9, "hole_masses_by_direction_mₑ": {"along b": 1.7, "along c": 3.3, "along a": 7.5}, "hole_density_of_states_mass_mₑ": 3.1, "effective_density_of_valence_states_at_300_K_per_cm3": 1.4e+20, "valence_top_at": "Γ", "distance_to_the_next_valence_band_eV": 0.0}, "structure": {"cell": {"a": 15.944, "b": 4.678, "c": 9.342}, "sites": [["Na", "4a", 0.0457, 0.0258, 0], ["Li", "4a", 0.2368, 0.9628, 0.2145], ["Ge", "4a", 0.098, 0.5094, 0.2717], ["Ge", "4a", 0.0953, 0.4928, 0.6891], ["Ge", "4a", 0.155, 0.9986, 0.48], ["Ge", "4a", 0.2063, 0.5004, 0.9787], ["O", "4a", -0.0035, 0.6583, 0.7175], ["O", "4a", 0.0712, 0.772, 0.395], ["O", "4a", 0.0729, 0.2234, 0.5662], ["O", "4a", 0.1309, 0.3551, 0.8572], ["O", "4a", 0.1429, 0.6718, 0.1141], ["O", "4a", 0.163, 0.2254, 0.3159], ["O", "4a", 0.1638, 0.7654, 0.642], ["O", "4a", 0.2377, 0.7652, 0.3915], ["O", "4a", 0.2416, 0.222, 0.5632]], "relaxed_in": "r²SCAN", "starting_structure": "a measured one from the Crystallography Open Database"}, "ground_state": {"method": "r²SCAN", "program": "dft", "energy_above_hull_meV_per_atom": 0, "magnetic_order": "none"}, "run_times": {"this_property": ["r²SCAN single point with band energies, 6 runs (60 atoms, 16 k-points): from 42 s (bands at 24 k-points) to 5.5 min (bands at 235 k-points) on 16 vCPUs (Intel Xeon), summing to 22 min.", "BoltzTraP2, band interpolation and Boltzmann transport (60 atoms, 12 bands, 437 irreducible k-points): 7 s on 4 vCPUs (AMD EPYC).", "Together these used 5.8 vCPU-hours."]}}